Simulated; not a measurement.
{"formula": "ScZr2TiCo2", "space_group": "Ibam", "property": "Bader charges", "method": {"name": "r²SCAN, with Bader's analysis of the density", "program": "our DFT code", "known_error": "In our tests on over 100 crystals, our DFT code's and VASP's mean charges of an element differed by 0.01 e in the median, and by about 0.3 e at most, in perchlorates, where our DFT code's match a calculation with all the electrons."}, "notes": ["A Bader charge is not an oxidation state: in a salt it's usually smaller, and in an alloy it also counts how the atoms share the space.", "Our own script averages the atoms' charges, and gives any maximum of the density on a bond between two like atoms of a non-metal or metalloid to those atoms.", "Electrons between the atoms, as in an electride, count as an atom's unless the density has a maximum there.", "The remaining notes are on the crystal's structure and ground state.", "r²SCAN puts the magnetic metals Cr, Fe and Co too low in energy beside many of their compounds, so one that has been made can seem unstable, most of all where that element is among its competing phases."], "structure": {"cell": {"a": 5.937, "b": 12.103, "c": 5.91}, "sites": [["Sc", "4a", 0, 0, 0.25], ["Zr", "8j", 0.2255, 0.3102, 0], ["Ti", "4b", 0.5, 0, 0.25], ["Co", "8j", 0.2261, 0.6172, 0]], "relaxed_in": "r²SCAN", "starting_structure": "a calculated one from the Alexandria database"}, "values": {"mean_charges_e": {"Sc": 1.29, "Zr": 1.08, "Ti": 1.03, "Co": -2.25}, "mean_basin_volumes_Å3": {"Sc": 11.5, "Zr": 17.8, "Ti": 11.4, "Co": 23.8}}, "ground_state": {"method": "r²SCAN", "program": "our DFT code", "energy_above_hull_meV_per_atom": 157, "magnetic_order": "none"}, "run_times": {"this_property": ["Our DFT code, r²SCAN single point with Bader charges (12 atoms, 432 k-points): 9 s on 16 vCPUs (AMD EPYC)."]}}